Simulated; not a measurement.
{"formula": "MgV2O4", "space_group": "P1", "property": "relaxed structure and formation energy", "method": {"name": "r²SCAN+U (U = 1 eV on V)", "program": "dft", "known_error": "On oxides and halides with a U in our tests, it missed measured formation enthalpies by 0.03 eV per atom and volumes by 1% on average. Its competing phases and elements may have used any of our builds. Put on one zero, their energies agreed within 0.13 meV per atom in nine of ten, but about one magnetic run in fifty ended in another state."}, "notes": ["A learned potential took the relaxation's first steps, and DFT finished it. No distortion of lower symmetry was looked for, except any that an order of spins or orbitals brings, so the crystal may be unstable against one.", "The hull is built from a list of measured and predicted phases of these elements, in the same method. Most of those were relaxed by a learned potential and then loosely by DFT, which in a few left the potential's cell as it was.", "The energies of the metals with a U, and of O₂, F₂ and Cl₂, each have a shift that is fitted to measured formation enthalpies.", "A label such as Mg1 counts that element's sites, in the structure's order.", "The formation energy is relative to hcp Mg, V's fitted energy and O₂'s fitted energy.", "In our tests on oxides, the gap in r²SCAN with a U missed measured ones by 0.5 eV on average, and was about as often too wide as too narrow.", "r²SCAN+U can choose the wrong magnetic order, or give one to a crystal that really has none.", "With a U, an order of the d orbitals can distort a crystal far more than it really does."], "caution": "Some of these results are doubtful; see the notes after them.", "structure": {"cell": {"a": 5.936, "b": 5.938, "c": 14.663, "alpha": 89.62, "beta": 89.63, "gamma": 60.23}, "sites": [["Mg", "1a", 0, 0, 0], ["Mg", "1a", 0.0009, 0.9966, 0.6225], ["Mg", "1a", 0.3263, 0.3366, 0.3339], ["Mg", "1a", 0.3336, 0.3321, 0.7061], ["Mg", "1a", 0.6656, 0.6669, 0.0425], ["Mg", "1a", 0.9971, 0.0018, 0.3767], ["V", "1a", 0.0016, 0.4945, 0.4982], ["V", "1a", 0.1608, 0.1657, 0.1652], ["V", "1a", 0.1618, 0.674, 0.1643], ["V", "1a", 0.3332, 0.3332, 0.9561], ["V", "1a", 0.3358, 0.8324, 0.8313], ["V", "1a", 0.4983, 0.0007, 0.4984], ["V", "1a", 0.4982, 0.4945, 0.4976], ["V", "1a", 0.6632, 0.67, 0.2885], ["V", "1a", 0.669, 0.1668, 0.1649], ["V", "1a", 0.6689, 0.6633, 0.6643], ["V", "1a", 0.8309, 0.832, 0.8311], ["V", "1a", 0.8327, 0.334, 0.8311], ["O", "1a", 0.0133, 0.4995, 0.2447], ["O", "1a", 0.1546, 0.6839, 0.9096], ["O", "1a", 0.1663, 0.1513, 0.9108], ["O", "1a", 0.1697, 0.1847, 0.4213], ["O", "1a", 0.1769, 0.6449, 0.424], ["O", "1a", 0.3082, 0.8395, 0.0869], ["O", "1a", 0.3297, 0.331, 0.0865], ["O", "1a", 0.3377, 0.3183, 0.574], ["O", "1a", 0.3648, 0.8124, 0.5792], ["O", "1a", 0.4847, 0.0226, 0.2427], ["O", "1a", 0.4873, 0.4929, 0.2429], ["O", "1a", 0.5038, 0.5208, 0.7517], ["O", "1a", 0.515, 0.9752, 0.7546], ["O", "1a", 0.6377, 0.1805, 0.4215], ["O", "1a", 0.6605, 0.6755, 0.4189], ["O", "1a", 0.6738, 0.6602, 0.906], ["O", "1a", 0.6847, 0.1625, 0.9118], ["O", "1a", 0.8172, 0.3547, 0.5765], ["O", "1a", 0.8278, 0.8074, 0.5808], ["O", "1a", 0.8424, 0.8468, 0.0892], ["O", "1a", 0.846, 0.3083, 0.0886], ["O", "1a", 0.9719, 0.5054, 0.7505], ["O", "1a", 0.994, 0.0031, 0.7587], ["O", "1a", 0.9982, 0.006, 0.2416]], "relaxed_in": "r²SCAN+U (U = 1 eV on V)", "before_relaxation": {"source": "a calculated one from the Materials Project", "space_group": "P3m1", "cell": {"a": 6.06, "c": 14.849}, "sites": [["Mg", "1a", 0, 0, 0], ["Mg", "1a", 0, 0, 0.2436], ["Mg", "1a", 0, 0, 0.621], ["Mg", "1b", "1/3", "2/3", 0.2881], ["Mg", "1b", "1/3", "2/3", 0.9156], ["Mg", "1c", "2/3", "1/3", 0.5778], ["V", "1b", "1/3", "2/3", 0.6664], ["V", "1c", "2/3", "1/3", 0.3339], ["V", "1c", "2/3", "1/3", 0.9586], ["V", "3d", 0.1642, 0.8358, 0.4567], ["V", "3d", 0.4984, 0.5016, 0.1236], ["V", "3d", 0.8325, 0.1675, 0.7901], ["O", "1a", 0, 0, 0.3817], ["O", "1a", 0, 0, 0.8625], ["O", "1b", "1/3", "2/3", 0.0483], ["O", "1b", "1/3", "2/3", 0.532], ["O", "1c", "2/3", "1/3", 0.2016], ["O", "1c", "2/3", "1/3", 0.7164], ["O", "3d", 0.1583, 0.8417, 0.7115], ["O", "3d", 0.1786, 0.8214, 0.1992], ["O", "3d", 0.4901, 0.5099, 0.3784], ["O", "3d", 0.5132, 0.4868, 0.8698], ["O", "3d", 0.8206, 0.1794, 0.0435], ["O", "3d", 0.8451, 0.1549, 0.5349]]}}, "values": {"formation_energy_eV_per_atom": -2.673, "energy_above_hull_meV_per_atom": 27, "band_gap_eV": 0.92, "gap_is_direct": false, "least_direct_gap_eV": 1.05, "density_g_per_cm3": 4.22, "volume_Å3_per_atom": 10.68, "magnetic_order": "ferrimagnetic", "kind_of_order_is_decided_in_this_method": true, "net_moment_μB_per_formula_unit": 1.33, "dimensions_of_bonding": 3, "is_polar": true, "nearest_neighbours_Å": {"V–O": 1.91, "Mg–O": 1.94}, "neighbours": {"Mg1 and Mg3": "6 O at 2.03 to 2.10 Å [MgO₆ octahedron, angles 84 to 96°]", "Mg2, Mg4, Mg5 and Mg6": "4 O at 1.94 to 2.00 Å [MgO₄ tetrahedron]", "V1, V2, V3, V5, V6, V7, V9, V10, V11 and V12": "6 O at 1.96 to 2.11 Å [VO₆ octahedron, angles 83 to 96°]", "V4 and V8": "4 O at 1.91 to 1.94 Å [VO₄ tetrahedron]", "O1, O2, O3, O10, O11, O13, O17 and O22": "3 V at 1.91 to 2.09 Å and 1 Mg at 1.97 to 2.10 Å", "O4, O5, O6, O14, O20 and O21": "2 Mg at 1.94 to 2.07 Å and 2 V at 1.96 to 2.04 Å", "O7 and O15": "4 V at 1.91 to 2.11 Å", "O8, O9, O12, O16, O18, O19, O23 and O24": "1 Mg at 1.94 to 2.00 Å and 3 V at 1.97 to 2.09 Å"}, "shortest_distances_of_other_pairs_Å": {"V–V": 2.92, "Mg–V": 2.93, "Mg–Mg": 3.46}, "lowest_mixture_of_other_formulas": [{"formula": "V2O3", "space_group": "C2/c", "share_of_atoms": 0.714, "formation_energy_eV_per_atom": -2.517, "structure_is_from": "the Materials Project"}, {"formula": "MgO", "space_group": "Fm-3m", "share_of_atoms": 0.286, "formation_energy_eV_per_atom": -3.047, "structure_is_from": "the Materials Project"}], "energy_above_that_mixture_meV_per_atom": -5}, "measured": ["Measured on MgV2O4 (spinel, Fd-3m): density 4.246 g/cm³ (X-ray density).", "Measured on MgV2O4 (magnesiocoulsonite, spinel, Fd-3m): density 4.31 g/cm³ (natural mineral).", "Measured on MgV2O4 (Fd-3m): volume 10.66 Å³/atom (diffraction)."], "notes_on_the_results": {"notes": ["The crystal's relaxation began in space group P3m1 with 42 atoms in the primitive cell, and didn't keep that symmetry.", "Through their 6 O, Mg1 and Mg3 each share edges with 6 V, and corners with 3 Mg (Mg–O–Mg 120 to 122°) and 3 V. Through their 4 O, Mg2 and Mg4 each share corners with 12 V. Through their 4 O, Mg5 and Mg6 each share corners with 3 Mg (Mg–O–Mg 120 to 122°) and 9 V. Through its 4 to 6 O, each V shares edges with 0 to 2 Mg and 0 to 6 V, and corners with 3 to 6 Mg and 0 to 9 V (V–O–V 122 to 126°).", "The crystal lies 27 meV per atom above another structure of this formula, one from the Materials Project in space group I4_1/a. That structure has a formation energy of −2.700 eV per atom and 10.7 Å³ per atom, and is listed with 14 atoms in its primitive cell. On its own mesh of k-points, that structure's gap is 1.4 eV in r²SCAN+U (a full calculation may find another magnetic order, and a gap that differs by about 1 eV).", "Occupations of the d shells' natural orbitals, out of 1 for each spin, with U = 1 eV on V: V4, majority 0.98 × 2, 0.22 × 2, 0.21 and minority 0.17 × 2, 0.16, 0.08 × 2; V8, majority 0.98 × 2, 0.23, 0.21 × 2 and minority 0.17, 0.16 × 2, 0.08 × 2; V10, majority 0.99, 0.96, 0.27, 0.23, 0.15 and minority 0.23, 0.21, 0.11, 0.08 × 2; V2, majority 0.98, 0.97, 0.27, 0.24, 0.16 and minority 0.22, 0.21, 0.10, 0.08 × 2. Other sites are left out.", "The electrons with a U may settle in several states, and this is the lowest that a search found in this cell. The orbitals with a U have less symmetry than the starting structure, and the atoms were free to follow.", "The band gap runs from the top of the valence bands at the zone-boundary point k = (0.5, 0, 0) in the majority spin to the bottom of the conduction bands at Γ in the other. The least direct gap within one spin lies at the zone-boundary point k = (0.5, 0.5, 0.5). Here k is in the reciprocal axes of the conventional cell."]}, "run_times": {"relaxation_and_ground_state": ["The learned potential PET-OMat, first guess at the structure, which DFT may not use (42 atoms): 13 s on 4 vCPUs (AMD EPYC).", "r²SCAN+U single point (42 atoms, 36 k-points, spin-polarised): 65 s on 16 vCPUs (AMD EPYC).", "r²SCAN+U search for the lowest filling of the orbitals, 2 runs (42 atoms, 9 k-points, spin-polarised, light settings): 36 to 71 min each on 4 vCPUs (AMD EPYC).", "r²SCAN+U search for the lowest filling of the orbitals, 2 runs (42 atoms, 9 k-points, spin-polarised, light settings): 56 s to 8.3 min each on 16 vCPUs (AMD EPYC).", "r²SCAN+U single point, 4 runs (42 atoms, spin-polarised): from 53 s (24 k-points) to 2.4 min (36 k-points) on 16 vCPUs (AMD EPYC), summing to 5.9 min.", "r²SCAN+U relaxation, 2 runs (42 atoms, spin-polarised, 6 steps): 2.4 min (50 k-points) and 3.5 min (42 k-points) on 16 vCPUs (AMD EPYC).", "r²SCAN+U single point, 153 runs: from 18 s (42 atoms, 16 k-points, spin-polarised, light settings) to 9.3 min (84 atoms, 56 k-points, spin-polarised) on 16 vCPUs (AMD EPYC), summing to 3.9 h.", "r²SCAN+U relaxation, 26 runs (spin-polarised): from 2.1 min (42 atoms, 42 k-points, 6 steps) to 16 min (42 atoms, 42 k-points, 27 steps) on 16 vCPUs (AMD EPYC), summing to 2.6 h.", "r²SCAN+U single point with band energies, 3 runs (42 atoms, 128 k-points, spin-polarised): from 2.5 min (bands at 15 k-points) to 4.8 min (bands at 185 k-points) on 16 vCPUs (AMD EPYC), summing to 11 min.", "Together these used 119 vCPU-hours."]}}